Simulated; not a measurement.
{"formula": "FeGeAsO", "space_group": "Pmc2_1", "property": "altermagnetism and spin splitting", "method": {"name": "r²SCAN", "program": "dft", "known_error": "Its classing of a given order agreed with a second analysis for all 137 antiferromagnets in our tests, so it is as sure as the calculated order and structure."}, "notes": ["The remaining notes are on the crystal's structure and ground state.", "r²SCAN can give a metal moments that are too large, or that the real one lacks, and can choose the wrong order."], "caution": "The crystal's structure or ground state is in some doubt; see the notes after the results.", "values": {"is_altermagnet": false, "largest_spin_moment_within_a_sphere_μB": 3.25, "best_other_order_less_best_altermagnet_meV_per_magnetic_atom": -177}, "structure": {"cell": {"a": 3.542, "b": 5.68, "c": 7.104}, "sites": [["Fe", "2a", 0, 0.243, 0], ["Ge", "2b", 0.5, 0.2198, 0.4565], ["As", "2a", 0, 0.3756, 0.6688], ["O", "2b", 0.5, 0.1131, 0.0158]], "relaxed_in": "r²SCAN", "starting_structure": "a calculated one from the Open Quantum Materials Database"}, "ground_state": {"method": "r²SCAN", "program": "dft", "energy_above_hull_meV_per_atom": 336, "magnetic_order": "antiferromagnetic"}, "notes_on_the_results": {"notes": ["In the calculated order, spins are opposed in all of the Fe–Fe pairs at 3.54 Å and in all at 4.50 Å. The real crystal's pattern can be another.", "It isn't an altermagnet, since a translation takes one spin's atoms to the other's, which makes the two spins' bands the same at every k-point. Of the orders that were searched, the best altermagnet lies 177 meV per Fe higher. That compares the best order of each sort on the structure and k-points of the search's rougher runs, and so leaves out what each gains by relaxing.", "The remaining notes are on the crystal's structure and ground state.", "Started from a learned potential's guess instead, DFT relaxes the crystal into another form, with space group Pmma and 16.57 Å³ per atom, which is 34 meV per atom lower, and which the energy above the hull doesn't count.", "The ground state's bands, in r²SCAN, touch or overlap only slightly, and that functional can close a real gap."]}}